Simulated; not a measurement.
{"formula": "K2Mg2PoO6", "space_group": "C2/m", "property": "relaxed structure and formation energy", "method": {"name": "r²SCAN", "program": "our DFT code", "known_error": "On oxides and halides in our tests, it missed measured formation enthalpies by 0.07 eV per atom and volumes by 1% on average."}, "notes": ["A learned potential took the relaxation's first steps, and DFT finished it. No distortion of lower symmetry was looked for, except any that an order of spins or orbitals brings, so the crystal may be unstable against one.", "The values with spin–orbit coupling rest on a further run, with no atom moved. All the others leave it out. In our tests on six compounds, our DFT code and VASP differed by 0.01 eV per atom on average in the coupling's effect on the formation energy.", "The hull is built from a list of measured and predicted phases of these elements, in the same method. Most of those were relaxed by a learned potential and then loosely by DFT, which in a few left the potential's cell as it was.", "Without spin–orbit coupling, which lowers free atoms of Tl, Pb, Bi and Po, the cohesive energy is too high.", "The density takes Po's mass number as 209.", "A label such as O1 counts that element's sites, in the structure's order.", "Our list of phases has no other structure of this formula, so none was compared.", "Nearly all the compounds of Po from which the hull is built are copies of like elements' compounds, so a missing competing phase is likelier than usual.", "Polonium has no stable isotope, so this crystal is radioactive."], "caution": "Some of these results are doubtful; see the notes after them.", "structure": {"cell": {"a": 5.466, "b": 9.365, "c": 6.566, "beta": 107.98}, "sites": [["K", "4g", 0, 0.1745, 0], ["Mg", "4h", 0, 0.335, 0.5], ["Po", "2c", 0, 0, 0.5], ["O", "4i", 0.2571, 0, 0.3283], ["O", "8j", 0.2217, 0.1628, 0.6732]], "relaxed_in": "r²SCAN", "before_relaxation": {"source": "a guess, made by putting other elements into another crystal's structure, with its cell estimated from like compounds, by learned potentials and a fit to DFT's volumes", "space_group": "C2/m", "cell": {"a": 5.467, "b": 9.378, "c": 6.572, "beta": 107.98}, "sites": [["K", "4g", 0, 0.1749, 0], ["Mg", "4h", 0, 0.335, 0.5], ["Po", "2c", 0, 0, 0.5], ["O", "4i", 0.26, 0, 0.3287], ["O", "8j", 0.2228, 0.1644, 0.6713]]}}, "values": {"formation_energy_eV_per_atom": -1.9, "energy_above_hull_meV_per_atom": 0, "cohesive_energy_eV_per_atom": 4.11, "band_gap_eV": 2.36, "gap_is_direct": false, "least_direct_gap_eV": 2.67, "density_g_per_cm3": 4.49, "volume_Å3_per_atom": 14.53, "magnetic_order": "none", "formation_energy_with_spin_orbit_eV_per_atom": -1.835, "band_gap_with_spin_orbit_eV": 2.4, "least_direct_gap_with_spin_orbit_eV": 2.7, "dimensions_of_bonding": 3, "is_polar": false, "nearest_neighbours_Å": {"Po–O": 2.06, "Mg–O": 2.12, "K–O": 2.69}, "neighbours": {"K": "6 O (2 at 2.69, 2 at 2.72 and 2 at 2.77 Å)", "Mg": "6 O (4 at 2.12 and 2 at 2.16 Å) [MgO₆ octahedron, angles 81 to 98°]", "Po": "6 O at 2.06 Å [PoO₆ octahedron, angles 84 to 96°]", "O1": "1 Po at 2.06 Å, 2 Mg at 2.12 Å and 2 K at 2.72 Å", "O2": "1 Po at 2.06 Å, 2 Mg at 2.12 and 2.16 Å and 2 K at 2.69 and 2.77 Å"}, "shortest_distances_of_other_pairs_Å": {"K–K": 3.08, "Mg–Mg": 3.09, "Mg–Po": 3.14, "K–Mg": 3.57, "K–Po": 3.67}, "lowest_mixture_of_other_formulas": [{"formula": "K2PoO3", "space_group": "P2_1/c", "share_of_atoms": 0.545, "formation_energy_eV_per_atom": -1.494, "structure_is_by_analogy": true}, {"formula": "MgO", "space_group": "Fm-3m", "share_of_atoms": 0.364, "formation_energy_eV_per_atom": -2.973, "structure_is_from": "the Materials Project"}, {"formula": "O2", "space_group": "C2/m", "share_of_atoms": 0.091, "formation_energy_eV_per_atom": -0.028, "structure_is_from": "the Materials Project"}], "energy_above_that_mixture_meV_per_atom": -1}, "notes_on_the_results": {"notes": ["Through its 6 O, Mg shares edges with 3 Mg and 3 Po. Through its 6 O, Po shares edges with 6 Mg. That count leaves out K.", "The formation energy is relative to bcc K, hcp Mg, simple cubic Po and O₂ molecules.", "The relaxed crystal is itself among the listed phases, one built by analogy with a form of K₂Mg₂TeO₆.", "No moments survive from a start with parallel spins.", "The band gap is indirect, from the zone-boundary point k = (0, 1, 0) to Γ. The least direct gap lies at Γ. Here k is in the reciprocal axes of the conventional cell.", "Spin–orbit coupling narrows the gap in r²SCAN little, if at all. In our tests on such compounds of Pb, Bi or Po, that gap was typically 20 to 30% narrower than HSE06's, which may itself be too wide."]}, "run_times": {"relaxation_and_ground_state": ["The learned potential PET-MAD, first guess at the structure, which DFT may not use (11 atoms): 9 s on 4 vCPUs (Intel Xeon).", "Our DFT code, r²SCAN single point, 3 runs (11 atoms): from 8 s (45 k-points) to 31 s (63 k-points, spin-polarised) on 4 vCPUs (Intel Xeon), summing to 55 s.", "Our DFT code, r²SCAN relaxation (11 atoms, 63 k-points, 8 steps): 53 s on 4 vCPUs (Intel Xeon).", "Our DFT code, r²SCAN single point with band energies (11 atoms, 63 k-points, bands at 135 k-points): 7 s on 16 vCPUs (Intel Xeon).", "Our DFT code, r²SCAN single point with band energies (11 atoms, 63 k-points, bands at 10 k-points): 8 s on 4 vCPUs (Intel Xeon).", "Our DFT code, r²SCAN+SOC single point with band energies (11 atoms, 45 k-points, bands at 12 k-points): 13 s on 16 vCPUs (AMD EPYC).", "Together these used 14 vCPU-minutes."]}}